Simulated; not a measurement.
{"formula": "Ac3N3Br", "space_group": "R-3", "property": "magnetic ground state among collinear orders", "method": {"name": "r²SCAN+rVV10", "program": "dft", "known_error": "On metals with no moment on V to Ni or in an f shell in our tests, it told rightly whether a magnet has a net moment or is an antiferromagnet in 4 of 7, gave moments to 7 of 18 that have no magnetic order, and made weak magnets' moments several times too large."}, "notes": ["The moments are spins alone, and a site's is that within a sphere whose radius is about 0.4 of its atom's shortest bond.", "The values leave out spin–orbit coupling."], "caution": "Some of these results are doubtful; see the notes after them.", "structure": {"cell": {"a": 7.31, "c": 23.937}, "sites": [["Ac", "18f", 0.0011, 0.3396, 0.3962], ["N", "18f", 0.0015, 0.3306, 0.6243], ["Br", "6c", 0, 0, 0.1667]], "relaxed_in": "r²SCAN+rVV10", "starting_structure": "a calculated one from the Alexandria database"}, "values": {"magnetic_order": "ferromagnetic", "kind_of_order_is_decided_in_this_method": false, "net_moment_μB_per_formula_unit": 0.16, "magnetisation_T": 0.01, "site_moments_μB": {"N": 0.05}, "spin_polarisation_at_fermi_level_percent": -6, "list_of_orders": [{"order": "parallel spins", "energy_meV_per_magnetic_atom": 0}, {"order": "no moments", "energy_meV_per_magnetic_atom": 3.3}]}, "ground_state": {"method": "r²SCAN+rVV10", "program": "dft", "energy_above_hull_meV_per_atom": 95}, "notes_on_the_results": {"notes": ["By their coarse meshes of k-points, the list's energies can be several meV off.", "The polarisation is averaged over about 0.1 eV, and is negative since it favours the minority spin.", "The magnetic order is undecided, since the lowest states are too close to rank with confidence. The values are for one of them. DFT often gives a metal weak moments that the real one lacks, so this one's may not be real.", "No state is clearly lower than this one, of those found from seven collinear starts. The list's distances and energies, per N, are from rougher runs with fewer k-points, on the structure relaxed from parallel spins. With the full k-points, and relaxed only where that promised a gain, the best other state lies 0.5 meV per N higher. One rougher run, whose opposed spins are slight within the atomic spheres, ended level with parallel spins, and isn't counted among the other states."]}}